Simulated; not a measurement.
{"subject": "Diffusion of Ta along the Σ17 (410)[001] symmetric tilt boundary of Cu (fcc)", "series": ["Solutes and the host's own atoms diffusing along the Σ17 (410)[001] symmetric tilt boundary of Cu (fcc), in which the moving element changes", "Diffusion of Ta along grain boundaries of Cu (fcc), in which the boundary changes", "Diffusion of Ta along the Σ17 (410)[001] symmetric tilt boundary of metals, in which the host changes"], "method": "Plane-wave PAW r²SCAN, at a cutoff of 450 eV, with no spin–orbit coupling, zero-point energy, tunnelling or entropy. The periodic cell has 162 sites and one defect, 9.1 Å from its images. Its size is fixed, as are the atoms at its second boundary, 12.0 Å away. The perfect crystal's cell has 108 sites, and meshes that are about as dense. A learned potential proposed the defect's forms and the hops between them, some of several atoms at once, within about 4.5 Å of the boundary. An optimiser of ours then relaxed on r²SCAN's forces the forms that might be lowest, and the forms and saddles of the lowest routes, aiming at 0.03 eV/Å, on 4 k-points and with a Gaussian smearing of 0.25 eV. It passed by those of the host's hops that the potential, corrected by the case's DFT results, put about 0.3 eV or more under their route's top. Hops in which atoms pass from site to site in a ring round the cell were left out. Each relaxed hop was traced from end to end, in steps that move no atom by more than about 1 Å, so a short one may have no points but its ends and its top. No frequencies were calculated. Each energy is a single point on 32 k-points, with a search for lower electronic states, extrapolated from a smearing of 0.15 eV. There the program solves a few k-points and interpolates to the rest, and the search's trials take a coarser mesh. The other methods are such single points on r²SCAN's deciding structures, on 32 k-points, scaled to their own volume of Cu: PBEsol (360 eV, lengths × 0.9964) and RPBE (360 eV, lengths × 1.0269). Lengths, charges and moments are r²SCAN's. A route is a chain of hops that carries Ta on without end, at least partly along the named direction, and its migration barrier is its highest point over that defect's lowest form. A guest and its vacancy or extra atom travel together, within about half the cell's width, so routes on which they part are left out. Each activation energy counts from the lowest state in its own cell, so where the boundary binds the mover it can have a higher one than the crystal and still carry more. An activation energy adds the cost of forming that defect from the lowest state of Ta in the same cell, with the host's atoms taken from or given to the perfect crystal.", "known_errors": "In random cases without a gap, a second search, twice as hard and on another potential, changed the easiest direction's value by 0.03 eV on average (2% of the mean value), and by over 0.1 eV in 4 of 32, and the other direction's by 0.02 eV on average (1% of the mean value), and by over 0.1 eV in 3 of 32. In tests, mostly of metals' grain boundaries, a new search in a cell of about twice the area changed the easiest direction's value by 0.15 eV on average (8% of the mean value), and by over 0.1 eV in 7 of 12, and the other direction's by 0.13 eV on average (6% of the mean value), and by over 0.1 eV in 3 of 11. One ordered boundary or interface at 0 K isn't a real one, which is more disordered and has many routes.", "lab_check": "This sort missed its lab check, of activation energies in metals. Differences between guests in one metal were off by 0.41 eV, or 148% of their measured size. Differences between metals' self-diffusion were off by 0.50 eV, or 54% of their measured size. Most guests' measurements are of the triple product, which includes segregation, and were compared with the route's top over the guest in the perfect crystal. The median of three of our higher-energy boundaries stood for a polycrystal. Each was taken in its easiest direction, though a real polycrystal needs the harder ones too.", "clean_boundary": {"method": "r²SCAN", "crystal": "fcc", "sigma": 17, "disorientation_deg": 28.07, "energy_J_m2": 0.984, "excess_volume_A": 0.25, "work_of_separation_J_m2": 2.79, "roomiest_hole_radius_A": 2.03, "roomiest_hole_radius_in_the_bulk_A": 1.79, "repeat_in_coincidence_cells": 1, "found_by": "A search of 1,750 trials on interatomic potentials, ranked by the learned PET-MAD, varied the grains' slide, the boundary's number of atoms and its repeat, at the crystal's composition. r²SCAN relaxed the lowest candidates, and this is the lowest of those that ended soundly, or the simplest that ties with it."}, "doubts": ["Some of these results are doubtful; see the notes after them."], "in_the_perfect_crystal": [{"defect": "Ta on a site", "searched": {"PET-MAD": {"starts": 5, "forms": 1}, "r²SCAN": {"forms": 1}}, "forms": [{"form": "A", "Ta": {"neighbours_A": {"Cu": [2.59, 2.59, 2.59, 2.59, 2.59, 2.59, 2.59, 2.59, 2.59, 2.59, 2.59, 2.59]}, "next_atom_beyond_those_A": 3.57, "Voronoi_volume_A3": 12.3, "from_the_nearest_Cu_site_A": 0.0, "Bader_charge_e": 1.18, "moment_muB": 0.0}, "over_the_lowest_form_eV": {"r²SCAN": 0.0}}], "lowest_form_over_the_lowest_state_of_Ta_here_eV": {"r²SCAN": 0.0, "PBEsol": 0.0, "RPBE": 0.0}}, {"defect": "Ta in place of Cu, with one Cu vacancy", "searched": {"PET-MAD": {"starts": 20, "forms": 6, "paths": 8}, "r²SCAN": {"forms": 6, "paths": 2}}, "forms": [{"form": "A", "Ta": {"neighbours_A": {"Cu": [2.59, 2.59, 2.59, 2.59, 2.59, 2.59, 2.59, 2.59, 2.6, 2.6, 2.6, 2.6]}, "next_atom_beyond_those_A": 3.57, "Voronoi_volume_A3": 12.3, "from_the_nearest_Cu_site_A": 0.01, "Bader_charge_e": 1.18, "moment_muB": 0.0}, "emptiest_Cu_site_before_it_was_emptied": {"neighbours_A": {"Cu": [2.53, 2.53, 2.53, 2.53, 2.53, 2.53, 2.53, 2.53, 2.53, 2.53, 2.53, 2.53]}, "next_atom_beyond_those_A": 3.58, "Voronoi_volume_A3": 11.4}, "nearest_atom_to_that_site_now_A": 2.48, "Ta_to_that_A": 6.68, "over_the_lowest_form_eV": {"r²SCAN": 0.0}}, {"form": "B", "Ta": {"neighbours_A": {"Cu": [2.55, 2.55, 2.55, 2.55, 2.58, 2.58, 2.64, 2.64, 2.64, 2.64, 2.67]}, "next_atom_beyond_those_A": 3.39, "Voronoi_volume_A3": 13.5, "from_the_nearest_Cu_site_A": 0.16, "Bader_charge_e": 1.19, "moment_muB": 0.0}, "emptiest_Cu_site_before_it_was_emptied": {"neighbours_A": {"Cu": [2.53, 2.53, 2.53, 2.53, 2.53, 2.53, 2.53, 2.53, 2.53, 2.53, 2.53, 2.53]}, "next_atom_beyond_those_A": 3.58, "Voronoi_volume_A3": 11.4}, "nearest_atom_to_that_site_now_A": 2.36, "Ta_to_that_A": 2.36, "over_the_lowest_form_eV": {"r²SCAN": 0.01}}, {"form": "C", "Ta": {"neighbours_A": {"Cu": [2.58, 2.58, 2.58, 2.58, 2.59, 2.59, 2.6, 2.6, 2.6, 2.6, 2.61, 2.62]}, "next_atom_beyond_those_A": 3.55, "Voronoi_volume_A3": 12.3, "from_the_nearest_Cu_site_A": 0.03, "Bader_charge_e": 1.18, "moment_muB": 0.0}, "emptiest_Cu_site_before_it_was_emptied": {"neighbours_A": {"Cu": [2.53, 2.53, 2.53, 2.53, 2.53, 2.53, 2.53, 2.53, 2.53, 2.53, 2.53, 2.53]}, "next_atom_beyond_those_A": 3.58, "Voronoi_volume_A3": 11.4}, "nearest_atom_to_that_site_now_A": 2.41, "Ta_to_that_A": 5.03, "over_the_lowest_form_eV": {"r²SCAN": 0.02}}, {"form": "D", "Ta": {"neighbours_A": {"Cu": [2.58, 2.58, 2.58, 2.59, 2.59, 2.59, 2.59, 2.59, 2.59, 2.59, 2.59, 2.59]}, "next_atom_beyond_those_A": 3.57, "Voronoi_volume_A3": 12.2, "from_the_nearest_Cu_site_A": 0.0, "Bader_charge_e": 1.17, "moment_muB": 0.0}, "emptiest_Cu_site_before_it_was_emptied": {"neighbours_A": {"Cu": [2.53, 2.53, 2.53, 2.53, 2.53, 2.53, 2.53, 2.53, 2.53, 2.53, 2.53, 2.53]}, "next_atom_beyond_those_A": 3.58, "Voronoi_volume_A3": 11.4}, "nearest_atom_to_that_site_now_A": 2.48, "Ta_to_that_A": 3.58, "over_the_lowest_form_eV": {"r²SCAN": 0.06}}], "lowest_form_over_the_lowest_state_of_Ta_here_eV": {"r²SCAN": 1.12, "PBEsol": 1.22, "RPBE": 0.97}, "main_hops": [{"hop": 1, "between_forms": ["B", "B"], "atoms_that_move_A": [["Ta", 2.2]], "Ta_at_the_top": {"neighbours_A": {"Cu": [2.45, 2.45, 2.45, 2.45, 2.75, 2.75, 2.75, 2.75]}, "next_atom_beyond_those_A": 3.27, "Voronoi_volume_A3": 15.1, "Bader_charge_e": 1.21, "moment_muB": 0.0}, "top_over_its_two_ends_eV": {"r²SCAN": [0.76, 0.76]}, "top_over_the_lowest_form_eV": {"r²SCAN": 0.77}}], "lowest_route_in_any_direction": {"hops_in_a_repeat": 5, "repeat_A": 2.53, "highest_hop": 1, "migration_barrier_eV": {"r²SCAN": 0.77, "PBEsol": 0.75, "RPBE": 0.79}}}, {"defect": "Ta as an interstitial, or on a site beside an interstitial Cu atom", "not_calculated": "The learned potential put this defect's forms, and any routes that it found, over 1 eV above another's."}], "at_the_boundary": [{"defect": "Ta on a site", "searched": {"PET-MAD": {"starts": 28, "forms": 12}, "r²SCAN": {"forms": 1}}, "forms": [{"form": "A", "Ta": {"height_A": 0.01, "neighbours_A": {"Cu": [2.66, 2.66, 2.69, 2.69, 2.69, 2.69, 2.85, 2.85, 2.89, 2.89, 2.9, 2.9, 2.91, 2.92]}, "next_atom_beyond_those_A": 3.57, "Voronoi_volume_A3": 15.0, "from_the_nearest_Cu_site_A": 0.03, "Bader_charge_e": 1.27, "moment_muB": 0.0}, "over_the_lowest_form_eV": {"r²SCAN": 0.0}}], "lowest_form_over_the_lowest_state_of_Ta_here_eV": {"r²SCAN": 0.0, "PBEsol": 0.0, "RPBE": 0.0}}, {"defect": "Ta in place of Cu, with one Cu vacancy", "searched": {"PET-MAD": {"starts": 256, "forms": 214, "paths": 297}, "r²SCAN": {"forms": 17, "paths": 11, "further_tops_looked_at": 9}}, "forms": [{"form": "A", "Ta": {"height_A": 0.01, "neighbours_A": {"Cu": [2.66, 2.66, 2.7, 2.7, 2.7, 2.7, 2.79, 2.8, 2.86, 2.86, 2.87, 2.88, 2.89, 2.91]}, "next_atom_beyond_those_A": 3.59, "Voronoi_volume_A3": 14.8, "from_the_nearest_Cu_site_A": 0.06, "Bader_charge_e": 1.28, "moment_muB": 0.0}, "emptiest_Cu_site_before_it_was_emptied": {"height_A": 0.0, "neighbours_A": {"Cu": [2.37, 2.37, 2.38, 2.38, 2.38, 2.38, 2.43, 2.43, 2.54, 2.54]}, "next_atom_beyond_those_A": 3.29, "Voronoi_volume_A3": 10.8}, "nearest_atom_to_that_site_now_A": 2.17, "Ta_to_that_A": 3.72, "over_the_lowest_form_eV": {"r²SCAN": 0.0}}, {"form": "B", "Ta": {"height_A": 0.01, "neighbours_A": {"Cu": [2.66, 2.66, 2.68, 2.68, 2.69, 2.69, 2.84, 2.85, 2.88, 2.88, 2.88, 2.89, 2.89, 2.91]}, "next_atom_beyond_those_A": 3.55, "Voronoi_volume_A3": 14.8, "from_the_nearest_Cu_site_A": 0.04, "Bader_charge_e": 1.27, "moment_muB": 0.0}, "emptiest_Cu_site_before_it_was_emptied": {"height_A": 0.0, "neighbours_A": {"Cu": [2.37, 2.37, 2.38, 2.38, 2.38, 2.38, 2.43, 2.43, 2.54, 2.54]}, "next_atom_beyond_those_A": 3.29, "Voronoi_volume_A3": 10.8}, "nearest_atom_to_that_site_now_A": 2.2, "Ta_to_that_A": 4.09, "over_the_lowest_form_eV": {"r²SCAN": 0.1}}, {"form": "C", "Ta": {"height_A": 2.11, "neighbours_A": {"Cu": [2.47, 2.53, 2.55, 2.58, 2.59, 2.61, 2.62, 2.63, 2.67, 2.69, 2.79, 2.8]}, "next_atom_beyond_those_A": 3.45, "Voronoi_volume_A3": 12.8, "from_the_nearest_Cu_site_A": 0.09, "Bader_charge_e": 1.16, "moment_muB": 0.0}, "emptiest_Cu_site_before_it_was_emptied": {"height_A": 0.0, "neighbours_A": {"Cu": [2.37, 2.37, 2.38, 2.38, 2.38, 2.38, 2.43, 2.43, 2.54, 2.54]}, "next_atom_beyond_those_A": 3.29, "Voronoi_volume_A3": 10.8}, "nearest_atom_to_that_site_now_A": 2.12, "Ta_to_that_A": 4.14, "over_the_lowest_form_eV": {"r²SCAN": 0.9}}, {"form": "D", "Ta": {"height_A": 1.78, "neighbours_A": {"Cu": [2.48, 2.53, 2.54, 2.56, 2.61, 2.63, 2.64, 2.66, 2.66, 2.67, 2.71, 2.78]}, "next_atom_beyond_those_A": 3.3, "Voronoi_volume_A3": 12.7, "from_the_nearest_Cu_site_A": 0.12, "Bader_charge_e": 1.17, "moment_muB": 0.0}, "emptiest_Cu_site_before_it_was_emptied": {"height_A": 0.0, "neighbours_A": {"Cu": [2.37, 2.37, 2.38, 2.38, 2.38, 2.38, 2.43, 2.43, 2.54, 2.54]}, "next_atom_beyond_those_A": 3.29, "Voronoi_volume_A3": 10.8}, "nearest_atom_to_that_site_now_A": 2.15, "Ta_to_that_A": 4.28, "over_the_lowest_form_eV": {"r²SCAN": 0.93}}, {"form": "E", "Ta": {"height_A": 1.8, "neighbours_A": {"Cu": [2.53, 2.54, 2.55, 2.59, 2.6, 2.65, 2.7, 2.72, 2.74, 2.81, 2.85, 2.87, 3.05, 3.12]}, "next_atom_beyond_those_A": 3.7, "Voronoi_volume_A3": 13.5, "from_the_nearest_Cu_site_A": 0.39, "Bader_charge_e": 1.21, "moment_muB": 0.0}, "emptiest_Cu_site_before_it_was_emptied": {"height_A": 1.15, "neighbours_A": {"Cu": [2.31, 2.37, 2.43, 2.43, 2.43, 2.48, 2.55, 2.55, 2.65, 2.65]}, "next_atom_beyond_those_A": 3.39, "Voronoi_volume_A3": 11.9}, "nearest_atom_to_that_site_now_A": 1.34, "Ta_to_that_A": 3.82, "host_atoms_well_off_their_sites": 1, "over_the_lowest_form_eV": {"r²SCAN": 0.96}}, {"form": "F", "Ta": {"height_A": 3.27, "neighbours_A": {"Cu": [2.51, 2.55, 2.58, 2.61, 2.63, 2.65, 2.67, 2.68, 2.72, 2.73, 2.79]}, "next_atom_beyond_those_A": 3.36, "Voronoi_volume_A3": 14.0, "from_the_nearest_Cu_site_A": 0.38, "Bader_charge_e": 1.2, "moment_muB": 0.0}, "emptiest_Cu_site_before_it_was_emptied": {"height_A": 1.15, "neighbours_A": {"Cu": [2.31, 2.37, 2.43, 2.43, 2.43, 2.48, 2.55, 2.55, 2.65, 2.65]}, "next_atom_beyond_those_A": 3.39, "Voronoi_volume_A3": 11.9}, "nearest_atom_to_that_site_now_A": 1.31, "Ta_to_that_A": 4.15, "host_atoms_well_off_their_sites": 2, "over_the_lowest_form_eV": {"r²SCAN": 1.26}}, {"form": "G", "Ta": {"height_A": 1.88, "neighbours_A": {"Cu": [2.49, 2.5, 2.52, 2.54, 2.62, 2.63, 2.64, 2.64, 2.68, 2.68, 2.83]}, "next_atom_beyond_those_A": 3.32, "Voronoi_volume_A3": 13.5, "from_the_nearest_Cu_site_A": 0.11, "Bader_charge_e": 1.17, "moment_muB": 0.0}, "emptiest_Cu_site_before_it_was_emptied": {"height_A": 3.61, "neighbours_A": {"Cu": [2.48, 2.5, 2.5, 2.51, 2.53, 2.53, 2.54, 2.54, 2.54, 2.55, 2.56, 2.56]}, "next_atom_beyond_those_A": 3.52, "Voronoi_volume_A3": 11.4}, "nearest_atom_to_that_site_now_A": 2.48, "Ta_to_that_A": 2.48, "over_the_lowest_form_eV": {"r²SCAN": 1.75}}], "lowest_form_over_the_lowest_state_of_Ta_here_eV": {"r²SCAN": 0.37, "PBEsol": 0.39, "RPBE": 0.28}, "main_hops": [{"hop": 1, "between_forms": ["C", "E"], "atoms_that_move_A": [["Cu", 2.12], ["Ta", 2.04], ["Cu", 1.48]], "Ta_at_the_top": {"height_A": 1.89, "neighbours_A": {"Cu": [2.48, 2.52, 2.56, 2.65, 2.66, 2.67, 2.68, 2.74, 2.89, 3.0]}, "next_atom_beyond_those_A": 3.16, "Voronoi_volume_A3": 14.9, "Bader_charge_e": 1.19, "moment_muB": 0.0}, "top_over_its_two_ends_eV": {"r²SCAN": [0.47, 0.41]}, "top_over_the_lowest_form_eV": {"r²SCAN": 1.37}}, {"hop": 2, "between_forms": ["D", "E"], "atoms_that_move_A": [["Cu", 2.15], ["Cu", 2.0], ["Cu", 1.35]], "Cu_at_the_top": {"height_A": 0.63, "neighbours_A": {"Cu": [2.35, 2.37, 2.39, 2.43, 2.53, 2.61, 2.76, 2.78, 2.8, 2.93]}, "next_atom_beyond_those_A": 2.97, "Voronoi_volume_A3": 13.1, "Bader_charge_e": 0.04, "moment_muB": 0.0}, "top_over_its_two_ends_eV": {"r²SCAN": [0.46, 0.43]}, "top_over_the_lowest_form_eV": {"r²SCAN": 1.39}}, {"hop": 3, "between_forms": ["G", "one that isn't listed"], "atoms_that_move_A": [["Cu", 2.46], ["Cu", 2.36]], "Cu_at_the_top": {"height_A": 2.15, "neighbours_A": {"Cu": [2.39, 2.39, 2.41, 2.46, 2.51, 2.61, 2.65, 2.67], "Ta": [2.6]}, "next_atom_beyond_those_A": 3.03, "Voronoi_volume_A3": 13.5, "Bader_charge_e": -0.06, "moment_muB": 0.0}, "top_over_the_lowest_form_eV": {"r²SCAN": 2.06}}, {"hop": 4, "between_forms": ["one that isn't listed", "one that isn't listed"], "atoms_that_move_A": [["Ta", 2.18], ["Cu", 1.99]], "Ta_at_the_top": {"height_A": 2.22, "neighbours_A": {"Cu": [2.44, 2.46, 2.5, 2.51, 2.53, 2.64, 2.75, 2.83, 2.95, 3.04]}, "next_atom_beyond_those_A": 3.11, "Voronoi_volume_A3": 14.7, "Bader_charge_e": 1.21, "moment_muB": 0.0}, "top_over_the_lowest_form_eV": {"r²SCAN": 2.1}}, {"hop": 5, "between_forms": ["G", "F"], "atoms_that_move_A": [["Ta", 2.19], ["Cu", 1.97], ["Cu", 1.29], ["Cu", 1.25]], "Ta_at_the_top": {"height_A": 2.35, "neighbours_A": {"Cu": [2.44, 2.47, 2.53, 2.58, 2.62, 2.72, 2.75, 2.75, 2.81, 2.86, 2.98]}, "next_atom_beyond_those_A": 3.37, "Voronoi_volume_A3": 14.7, "Bader_charge_e": 1.21, "moment_muB": 0.0}, "top_over_its_two_ends_eV": {"r²SCAN": [0.37, 0.85]}, "top_over_the_lowest_form_eV": {"r²SCAN": 2.12}}], "lowest_route_along_[001]": {"hops_in_a_repeat": 7, "repeat_A": {"[001]": 3.58, "[1-40]": 0.0}, "highest_hop": 2, "migration_barrier_eV": {"r²SCAN": 1.39, "PBEsol": 1.39, "RPBE": 1.18}}, "lowest_route_along_[1-40]": {"hops_in_a_repeat": 24, "repeat_A": {"[001]": 1.79, "[1-40]": 7.37}, "highest_hop": 5, "migration_barrier_eV": {"r²SCAN": 2.12, "PBEsol": 2.15, "RPBE": 1.81}}}, {"defect": "Ta as an interstitial, or on a site beside an interstitial Cu atom", "searched": {"PET-MAD": {"starts": 164, "forms": 114, "paths": 900}, "r²SCAN": {"forms": 13, "paths": 7, "further_tops_looked_at": 13}}, "forms": [{"form": "A", "Ta": {"height_A": 0.01, "neighbours_A": {"Cu": [2.61, 2.64, 2.65, 2.66, 2.68, 2.7, 2.85, 2.85, 2.86, 2.87, 2.94, 2.94, 2.95, 2.98]}, "next_atom_beyond_those_A": 3.37, "Voronoi_volume_A3": 14.9, "from_the_nearest_Cu_site_A": 0.09, "Bader_charge_e": 1.27, "moment_muB": 0.0}, "Cu_atom_farthest_off_a_site": {"height_A": 0.05, "neighbours_A": {"Cu": [2.3, 2.33, 2.33, 2.34, 2.35, 2.35, 2.36, 2.47, 2.57, 2.68, 2.8]}, "next_atom_beyond_those_A": 3.57, "Voronoi_volume_A3": 10.4, "from_the_nearest_Cu_site_A": 1.84}, "Ta_to_that_A": 4.17, "host_atoms_well_off_their_sites": 1, "over_the_lowest_form_eV": {"r²SCAN": 0.0}}, {"form": "B", "Ta": {"height_A": 0.01, "neighbours_A": {"Cu": [2.38, 2.53, 2.53, 2.71, 2.71, 2.84, 2.84, 2.85, 2.85, 2.94, 2.94, 2.95, 2.95, 2.99, 3.01]}, "next_atom_beyond_those_A": 3.36, "Voronoi_volume_A3": 14.2, "from_the_nearest_Cu_site_A": 0.3, "Bader_charge_e": 1.26, "moment_muB": 0.0}, "Cu_atom_farthest_off_a_site": {"height_A": 0.0, "neighbours_A": {"Cu": [2.28, 2.28, 2.37, 2.37, 2.37, 2.37, 2.38, 2.38, 2.78, 2.78], "Ta": [2.38]}, "next_atom_beyond_those_A": 3.4, "Voronoi_volume_A3": 10.1, "from_the_nearest_Cu_site_A": 1.99}, "Ta_to_that_A": 2.38, "host_atoms_well_off_their_sites": 1, "over_the_lowest_form_eV": {"r²SCAN": 0.39}}, {"form": "C", "Ta": {"height_A": 0.0, "neighbours_A": {"Cu": [2.59, 2.63, 2.64, 2.65, 2.65, 2.66, 2.66, 2.67, 2.71, 2.72, 2.72, 2.73]}, "next_atom_beyond_those_A": 3.3, "Voronoi_volume_A3": 13.6, "from_the_nearest_Cu_site_A": 0.14, "Bader_charge_e": 1.18, "moment_muB": 0.0}, "Cu_atom_farthest_off_a_site": {"height_A": 0.02, "neighbours_A": {"Cu": [2.27, 2.34, 2.34, 2.36, 2.37, 2.37, 2.39, 2.42, 2.57, 2.71, 2.75]}, "next_atom_beyond_those_A": 3.61, "Voronoi_volume_A3": 10.4, "from_the_nearest_Cu_site_A": 1.81}, "Ta_to_that_A": 3.97, "host_atoms_well_off_their_sites": 1, "over_the_lowest_form_eV": {"r²SCAN": 0.63}}, {"form": "D", "Ta": {"height_A": 0.0, "neighbours_A": {"Cu": [2.59, 2.64, 2.64, 2.65, 2.65, 2.66, 2.66, 2.66, 2.71, 2.71, 2.72, 2.72]}, "next_atom_beyond_those_A": 3.32, "Voronoi_volume_A3": 13.6, "from_the_nearest_Cu_site_A": 0.13, "Bader_charge_e": 1.18, "moment_muB": 0.0}, "Cu_atom_farthest_off_a_site": {"height_A": 0.02, "neighbours_A": {"Cu": [2.26, 2.34, 2.34, 2.36, 2.37, 2.38, 2.38, 2.43, 2.57, 2.71, 2.76]}, "next_atom_beyond_those_A": 3.61, "Voronoi_volume_A3": 10.4, "from_the_nearest_Cu_site_A": 1.82}, "Ta_to_that_A": 3.98, "host_atoms_well_off_their_sites": 1, "over_the_lowest_form_eV": {"r²SCAN": 0.63}}, {"form": "E", "Ta": {"height_A": 1.29, "neighbours_A": {"Cu": [2.48, 2.52, 2.56, 2.59, 2.63, 2.68, 2.69, 2.69, 2.72, 2.73, 2.75, 2.87, 3.03, 3.19, 3.21]}, "next_atom_beyond_those_A": 3.64, "Voronoi_volume_A3": 13.2, "from_the_nearest_Cu_site_A": 0.35, "Bader_charge_e": 1.26, "moment_muB": 0.0}, "Cu_atom_farthest_off_a_site": {"height_A": 0.25, "neighbours_A": {"Cu": [2.32, 2.33, 2.33, 2.35, 2.44, 2.44, 2.45, 2.48, 2.5, 2.64]}, "next_atom_beyond_those_A": 3.1, "Voronoi_volume_A3": 11.0, "from_the_nearest_Cu_site_A": 1.76}, "Ta_to_that_A": 4.11, "host_atoms_well_off_their_sites": 1, "over_the_lowest_form_eV": {"r²SCAN": 0.78}}], "lowest_form_over_the_lowest_state_of_Ta_here_eV": {"r²SCAN": 0.35, "PBEsol": 0.36, "RPBE": 0.32}, "main_hops": [{"hop": 1, "between_forms": ["B", "C"], "atoms_that_move_A": [["Cu", 2.59], ["Ta", 2.24], ["Cu", 2.1], ["Cu", 1.89]], "Ta_at_the_top": {"height_A": 0.0, "neighbours_A": {"Cu": [2.55, 2.55, 2.56, 2.56, 2.59, 2.6, 2.71, 2.76, 2.89, 2.89, 3.1, 3.1]}, "next_atom_beyond_those_A": 3.58, "Voronoi_volume_A3": 14.6, "Bader_charge_e": 1.22, "moment_muB": 0.0}, "top_over_its_two_ends_eV": {"r²SCAN": [0.91, 0.68]}, "top_over_the_lowest_form_eV": {"r²SCAN": 1.3}}, {"hop": 2, "between_forms": ["E", "D"], "atoms_that_move_A": [["Ta", 2.85], ["Cu", 2.77], ["Cu", 2.5], ["Cu", 2.3], ["Cu", 1.87]], "Ta_at_the_top": {"height_A": 0.74, "neighbours_A": {"Cu": [2.41, 2.46, 2.49, 2.49, 2.58, 2.62, 2.65, 2.65, 2.7, 2.79]}, "next_atom_beyond_those_A": 3.08, "Voronoi_volume_A3": 13.2, "Bader_charge_e": 1.18, "moment_muB": 0.0}, "top_over_its_two_ends_eV": {"r²SCAN": [1.56, 1.71]}, "top_over_the_lowest_form_eV": {"r²SCAN": 2.34}}], "lowest_route_along_[001]": {"hops_in_a_repeat": 5, "repeat_A": {"[001]": 3.58, "[1-40]": 0.0}, "highest_hop": 1, "migration_barrier_eV": {"r²SCAN": 1.3, "PBEsol": 1.31, "RPBE": 1.09}}, "lowest_route_along_[1-40]": {"hops_in_a_repeat": 10, "repeat_A": {"[001]": 1.79, "[1-40]": 7.37}, "highest_hop": 2, "migration_barrier_eV": {"r²SCAN": 2.34, "PBEsol": 2.36, "RPBE": 1.89}}}], "result": {"in the perfect crystal": {"carried_in_r²SCAN_by": "Ta in place of Cu, with one Cu vacancy", "activation_energy_eV": {"r²SCAN": 1.89, "PBEsol": 1.97, "RPBE": 1.76}}, "along [001]": {"carried_in_r²SCAN_by": "Ta as an interstitial, or on a site beside an interstitial Cu atom", "activation_energy_eV": {"r²SCAN": 1.65, "PBEsol": 1.67, "RPBE": 1.41}}, "along [1-40]": {"carried_in_r²SCAN_by": "Ta in place of Cu, with one Cu vacancy", "activation_energy_eV": {"r²SCAN": 2.48, "PBEsol": 2.54, "RPBE": 2.09}}, "segregation_energy_eV_negative_if_bound": {"r²SCAN": -1.09, "PBEsol": -1.09, "RPBE": -0.78}, "easiest_top_over_the_lowest_state_in_the_perfect_crystal_eV": {"r²SCAN": 0.56, "PBEsol": 0.58, "RPBE": 0.62}, "easiest_direction_less_the_perfect_crystal_eV": {"r²SCAN": -0.23, "PBEsol": -0.3, "RPBE": -0.35}, "agreement": "The methods agree on the sign. In r²SCAN, PBEsol and RPBE the activation energy is lower along the boundary. They span 0.12 eV, or 34% of the largest.", "with_the_segregation_energy_counted": {"about": "That difference plus the segregation energy is the change in the activation energy of the flux of Ta, while it's dilute and in equilibrium with the perfect crystal. A strongly bound one soon fills its sites, and then gains less.", "easiest_direction_less_the_perfect_crystal_eV": {"r²SCAN": -1.32, "PBEsol": -1.39, "RPBE": -1.14}, "agreement": "The methods agree on the sign. In r²SCAN, PBEsol and RPBE that flux has a lower activation energy along the boundary. They span 0.25 eV, or 18% of the largest."}, "log10_rates": {"about": "The common logarithm of (kT/h) exp(−E/kT), per second, with that activation energy as E. The prefactor is assumed, and entropies and correlation are left out, so it may be off by a few powers of ten.", "at_100_C": {"easiest direction": {"r²SCAN": -9.4, "PBEsol": -9.7, "RPBE": -6.2, "spread": 3.5}, "perfect crystal": {"r²SCAN": -12.6, "PBEsol": -13.7, "RPBE": -10.9, "spread": 2.8}}, "at_400_C": {"easiest direction": {"r²SCAN": 0.8, "PBEsol": 0.6, "RPBE": 2.6, "spread": 2.0}, "perfect crystal": {"r²SCAN": -1.0, "PBEsol": -1.6, "RPBE": -0.0, "spread": 1.6}}}}, "structures": {"of": "Ta as an interstitial, or on a site beside an interstitial Cu atom, at the boundary, relaxed in r²SCAN", "cell_A": [[5.3635, -7.3714, 0.0], [5.3635, 7.3714, 0.0], [0.0, 0.0, 23.923]], "boundary_at_z_A": 11.96, "symbols": "Cu Cu Cu Cu Cu Cu Cu Cu Cu Cu Cu Cu Cu Cu Cu Cu Cu Cu Cu Cu Cu Cu Cu Cu Cu Cu Cu Cu Cu Cu Cu Cu Cu Cu Cu Cu Cu Cu Cu Cu Cu Cu Cu Cu Cu Cu Cu Cu Cu Cu Cu Cu Cu Cu Cu Cu Cu Cu Cu Cu Cu Cu Cu Cu Cu Cu Cu Cu Cu Cu Cu Cu Cu Cu Cu Cu Cu Cu Cu Cu Cu Cu Cu Cu Cu Cu Cu Cu Cu Cu Cu Cu Cu Cu Cu Cu Cu Cu Cu Cu Cu Cu Cu Cu Cu Cu Cu Cu Cu Cu Cu Cu Cu Cu Cu Cu Cu Cu Cu Cu Cu Cu Cu Cu Cu Cu Cu Cu Cu Cu Cu Cu Cu Cu Cu Cu Cu Cu Cu Cu Cu Cu Cu Cu Cu Cu Cu Cu Cu Cu Cu Cu Cu Cu Cu Cu Cu Cu Cu Cu Cu Cu Ta", "lowest_form_A": [[1.79, 3.15, 0.0], [0.0, 5.0, 0.0], [1.79, 6.81, 0.0], [0.0, 1.58, 1.15], [0.0, 7.17, 1.53], [1.79, 5.32, 1.85], [1.79, 5.32, 22.07], [0.0, 7.17, 22.39], [0.0, 1.58, 22.77], [5.36, 3.15, 0.0], [3.58, 5.0, 0.0], [5.36, 6.81, 0.0], [3.58, 1.58, 1.15], [3.58, 7.17, 1.53], [5.36, 5.32, 1.85], [5.36, 5.32, 22.07], [3.58, 7.17, 22.39], [3.58, 1.58, 22.77], [8.94, 3.15, 0.0], [7.15, 5.0, 0.0], [8.94, 6.81, 0.0], [7.15, 1.58, 1.15], [7.15, 7.17, 1.53], [8.94, 5.32, 1.85], [8.94, 5.32, 22.07], [7.15, 7.17, 22.39], [7.15, 1.58, 22.77], [0.0, 3.71, 2.19], [1.79, 2.0, 2.73], [0.0, 0.18, 3.2], [-0.0, 5.82, 3.6], [1.79, 4.12, 4.01], [0.0, 2.4, 4.42], [1.79, 0.63, 4.88], [1.8, 6.26, 5.32], [-0.01, 4.53, 5.75], [1.79, 2.81, 6.14], [-0.0, 1.07, 6.57], [0.01, 6.71, 7.0], [1.81, 4.93, 7.46], [-0.0, 3.21, 7.89], [1.79, 1.55, 8.27], [1.79, 7.15, 8.7], [0.05, 5.35, 9.08], [1.74, 3.63, 9.77], [-0.01, 1.97, 10.07], [1.81, 0.27, 10.27], [1.69, 5.82, 10.79], [0.12, 4.1, 11.95], [0.04, 0.49, 11.96], [1.68, 5.84, 13.13], [1.8, 0.33, 13.67], [-0.02, 2.0, 13.84], [1.74, 3.64, 14.14], [0.06, 5.38, 14.86], [1.79, 7.18, 15.22], [1.79, 1.59, 15.67], [-0.01, 3.23, 16.03], [1.81, 4.94, 16.47], [0.01, 6.74, 16.92], [-0.01, 1.09, 17.35], [1.79, 2.83, 17.79], [-0.01, 4.55, 18.16], [1.8, 6.28, 18.6], [1.79, 0.65, 19.04], [0.0, 2.41, 19.51], [1.79, 4.13, 19.91], [-0.0, 5.82, 20.32], [0.0, 0.19, 20.72], [1.79, 2.01, 21.2], [0.0, 3.71, 21.74], [3.58, 3.71, 2.18], [5.36, 2.0, 2.72], [3.57, 0.19, 3.2], [3.58, 5.81, 3.6], [5.37, 4.11, 4.01], [3.58, 2.4, 4.42], [5.37, 0.65, 4.87], [5.37, 6.25, 5.34], [3.6, 4.53, 5.76], [5.37, 2.82, 6.16], [3.58, 1.08, 6.57], [3.58, 6.69, 7.03], [5.38, 4.94, 7.55], [3.58, 3.22, 7.91], [5.37, 1.54, 8.3], [5.35, 7.14, 8.72], [3.52, 5.31, 9.22], [5.37, 3.62, 9.77], [3.56, 2.04, 10.09], [5.36, 0.24, 10.37], [5.27, 5.77, 10.76], [5.23, 5.8, 13.18], [5.29, 2.25, 11.96], [3.56, 0.49, 11.96], [7.24, 6.05, 12.02], [5.38, 0.28, 13.55], [3.57, 2.06, 13.82], [5.37, 3.64, 14.14], [3.5, 5.34, 14.71], [5.34, 7.18, 15.21], [5.38, 1.57, 15.62], [3.59, 3.25, 16.01], [5.38, 4.96, 16.36], [3.58, 6.71, 16.89], [3.59, 1.1, 17.34], [5.38, 2.84, 17.76], [3.6, 4.54, 18.16], [5.37, 6.27, 18.57], [5.37, 0.66, 19.06], [3.58, 2.41, 19.51], [5.37, 4.12, 19.92], [3.58, 5.82, 20.32], [3.57, 0.19, 20.73], [5.36, 2.01, 21.2], [3.58, 3.71, 21.74], [7.15, 3.71, 2.18], [8.94, 2.0, 2.72], [7.15, 0.18, 3.19], [7.15, 5.81, 3.6], [8.94, 4.12, 4.01], [7.15, 2.4, 4.41], [8.94, 0.64, 4.87], [8.93, 6.26, 5.34], [7.15, 4.53, 5.76], [8.94, 2.81, 6.15], [7.16, 1.09, 6.57], [7.15, 6.69, 7.07], [8.93, 4.94, 7.5], [7.16, 3.24, 7.92], [8.94, 1.51, 8.31], [8.97, 7.15, 8.71], [7.2, 5.33, 9.31], [8.98, 3.61, 9.73], [7.18, 1.98, 10.04], [8.93, 0.16, 10.42], [9.2, 5.73, 10.77], [7.14, 3.76, 11.81], [9.04, 2.28, 11.95], [7.14, 0.58, 11.95], [9.26, 5.75, 13.14], [8.91, 0.2, 13.5], [7.18, 2.05, 13.82], [8.98, 3.65, 14.18], [7.21, 5.38, 14.61], [8.98, 7.18, 15.21], [8.93, 1.54, 15.6], [7.16, 3.27, 15.98], [8.93, 4.97, 16.42], [7.16, 6.72, 16.84], [7.16, 1.11, 17.35], [8.93, 2.82, 17.77], [7.15, 4.55, 18.15], [8.93, 6.28, 18.58], [8.94, 0.65, 19.05], [7.15, 2.41, 19.51], [8.93, 4.12, 19.91], [7.15, 5.82, 20.32], [7.16, 0.19, 20.73], [8.94, 2.01, 21.2], [7.15, 3.71, 21.74], [1.77, 2.25, 11.96], [3.49, 4.22, 11.95]], "top_of_the_easiest_route_A": [[1.79, 3.15, 0.0], [0.0, 5.0, 0.0], [1.79, 6.81, 0.0], [0.0, 1.58, 1.15], [0.0, 7.17, 1.53], [1.79, 5.32, 1.85], [1.79, 5.32, 22.07], [0.0, 7.17, 22.39], [0.0, 1.58, 22.77], [5.36, 3.15, 0.0], [3.58, 5.0, 0.0], [5.36, 6.81, 0.0], [3.58, 1.58, 1.15], [3.58, 7.17, 1.53], [5.36, 5.32, 1.85], [5.36, 5.32, 22.07], [3.58, 7.17, 22.39], [3.58, 1.58, 22.77], [8.94, 3.15, 0.0], [7.15, 5.0, 0.0], [8.94, 6.81, 0.0], [7.15, 1.58, 1.15], [7.15, 7.17, 1.53], [8.94, 5.32, 1.85], [8.94, 5.32, 22.07], [7.15, 7.17, 22.39], [7.15, 1.58, 22.77], [-0.0, 3.71, 2.18], [1.79, 2.0, 2.72], [0.0, 0.18, 3.19], [0.0, 5.82, 3.6], [1.79, 4.12, 4.0], [0.0, 2.39, 4.4], [1.78, 0.63, 4.87], [1.81, 6.26, 5.3], [0.0, 4.54, 5.74], [1.78, 2.81, 6.12], [-0.02, 1.05, 6.56], [0.02, 6.74, 6.94], [1.82, 4.94, 7.43], [-0.0, 3.2, 7.88], [1.73, 1.53, 8.24], [1.77, 7.18, 8.71], [0.01, 5.38, 8.93], [1.67, 3.69, 9.78], [0.02, 1.93, 10.1], [1.82, 0.2, 10.28], [1.33, 5.92, 10.77], [0.01, 4.06, 11.97], [0.09, 0.36, 11.96], [1.33, 5.92, 13.15], [1.82, 0.2, 13.64], [0.02, 1.93, 13.82], [1.67, 3.69, 14.14], [0.01, 5.38, 14.99], [1.77, 7.18, 15.21], [1.74, 1.53, 15.68], [-0.0, 3.2, 16.04], [1.82, 4.94, 16.49], [0.02, 6.74, 16.98], [-0.01, 1.05, 17.36], [1.78, 2.81, 17.8], [0.0, 4.54, 18.18], [1.81, 6.26, 18.62], [1.78, 0.63, 19.06], [0.0, 2.39, 19.52], [1.79, 4.12, 19.93], [0.0, 5.82, 20.32], [0.0, 0.18, 20.74], [1.79, 2.0, 21.21], [0.0, 3.71, 21.74], [3.57, 3.71, 2.17], [5.36, 2.01, 2.71], [3.57, 0.19, 3.19], [3.58, 5.81, 3.59], [5.37, 4.11, 3.99], [3.58, 2.4, 4.4], [5.37, 0.66, 4.84], [5.37, 6.25, 5.33], [3.6, 4.53, 5.73], [5.38, 2.83, 6.13], [3.56, 1.09, 6.55], [3.58, 6.68, 7.06], [5.38, 4.95, 7.52], [3.55, 3.25, 7.85], [5.38, 1.53, 8.21], [5.35, 7.1, 8.74], [3.47, 5.3, 9.27], [5.41, 3.53, 9.58], [3.44, 2.01, 9.9], [5.34, 0.58, 10.42], [5.35, 5.6, 10.74], [3.28, 5.4, 11.96], [6.99, 3.55, 11.97], [3.5, 0.6, 11.96], [5.35, 5.6, 13.18], [5.34, 0.58, 13.5], [3.45, 2.01, 14.01], [5.42, 3.53, 14.34], [3.47, 5.3, 14.65], [5.35, 7.1, 15.17], [5.39, 1.53, 15.71], [3.56, 3.25, 16.07], [5.38, 4.95, 16.4], [3.58, 6.67, 16.87], [3.56, 1.09, 17.37], [5.38, 2.82, 17.79], [3.6, 4.53, 18.19], [5.37, 6.25, 18.59], [5.37, 0.66, 19.08], [3.58, 2.4, 19.52], [5.37, 4.11, 19.93], [3.59, 5.81, 20.33], [3.57, 0.19, 20.74], [5.36, 2.01, 21.21], [3.57, 3.71, 21.75], [7.16, 3.71, 2.17], [8.94, 2.0, 2.72], [7.16, 0.19, 3.18], [7.15, 5.81, 3.59], [8.94, 4.11, 4.0], [7.16, 2.4, 4.4], [8.95, 0.63, 4.86], [8.93, 6.27, 5.31], [7.15, 4.53, 5.73], [8.96, 2.8, 6.13], [7.19, 1.08, 6.55], [7.15, 6.68, 7.06], [8.92, 4.94, 7.44], [7.22, 3.24, 7.87], [8.98, 1.5, 8.32], [8.99, 7.16, 8.66], [7.28, 5.31, 9.29], [9.09, 3.67, 9.79], [7.29, 2.04, 10.02], [8.92, 0.11, 10.44], [9.39, 5.88, 10.76], [7.37, 5.86, 11.96], [9.08, 2.21, 11.96], [7.14, 0.66, 11.96], [9.4, 5.88, 13.16], [8.92, 0.11, 13.48], [7.29, 2.03, 13.91], [9.08, 3.67, 14.14], [7.28, 5.31, 14.63], [8.99, 7.16, 15.25], [8.98, 1.5, 15.6], [7.22, 3.23, 16.05], [8.92, 4.94, 16.48], [7.15, 6.69, 16.86], [7.19, 1.08, 17.37], [8.96, 2.8, 17.79], [7.15, 4.53, 18.19], [8.93, 6.27, 18.61], [8.95, 0.63, 19.06], [7.16, 2.4, 19.52], [8.94, 4.12, 19.92], [7.15, 5.81, 20.33], [7.16, 0.19, 20.74], [8.94, 2.01, 21.21], [7.16, 3.71, 21.75], [1.82, 2.37, 11.96], [4.47, 3.13, 11.96]]}, "notes_on_the_results": {"doubts": ["For Ta as an interstitial, or on a site beside an interstitial Cu atom, at the boundary: its highest hop along [001] moves 4 atoms at once, by 8.8 Å in all, in a cell only 9.1 Å wide, so its barrier may depend on that width.", "For Ta as an interstitial, or on a site beside an interstitial Cu atom, at the boundary: its highest hop along [1-40] moves 5 atoms at once, by 12.3 Å in all, in a cell only 9.1 Å wide, so its barrier may depend on that width."]}, "run_times": ["search for forms and paths on the learned potential PET-MAD, 22 runs (107 to 163 atoms): 1 to 4,444 s each on 8 vCPUs (AMD EPYC, AMD EPYC 9755).", "search for forms and paths on the learned potential PET-MAD, 3 runs (161 to 163 atoms): 53 to 17,820 s each on 16 vCPUs (AMD EPYC 9755).", "force constants on the learned potential PET-MAD, from which DFT's optimiser starts, 27 runs (161 to 163 atoms): 65 to 453 s each on 8 vCPUs (AMD EPYC 9755).", "r²SCAN relaxations of forms, paths and saddles in the DFT code, 33 runs (161 to 163 atoms): 11 to 182 s each on one H100.", "r²SCAN single point, with a search for lower electronic states, in the DFT code, 20 runs (161 to 163 atoms): 38 to 48 s each on one H100.", "PBEsol stresses of the perfect crystal, for its lattice, in the DFT code (1 atoms): 4 s on 16 vCPUs (AMD EPYC).", "PBEsol single point, with a search for lower electronic states, in the DFT code, 9 runs (161 to 163 atoms): 28 to 36 s each on one H100.", "RPBE stresses of the perfect crystal, for its lattice, in the DFT code (1 atoms): 5 s on 16 vCPUs (AMD EPYC).", "RPBE single point, with a search for lower electronic states, in the DFT code, 9 runs (161 to 163 atoms): 29 to 36 s each on one H100.", "r²SCAN single point, with a search for lower electronic states, in the DFT code, 7 runs (107 to 162 atoms): 23 to 60 s each on one H200.", "PBEsol single point, with a search for lower electronic states, in the DFT code, 5 runs (107 to 162 atoms): 18 to 26 s each on one H200.", "RPBE single point, with a search for lower electronic states, in the DFT code, 5 runs (107 to 162 atoms): 18 to 30 s each on one H200.", "r²SCAN relaxations of forms, paths and saddles in the DFT code, 8 runs (107 to 108 atoms): 240 to 584 s each on 8 vCPUs (AMD EPYC, Intel Xeon).", "r²SCAN single point, with a search for lower electronic states, in the DFT code (108 atoms): 371 s on 16 vCPUs (AMD EPYC).", "PBEsol single point, with a search for lower electronic states, in the DFT code (108 atoms): 311 s on 8 vCPUs (AMD EPYC).", "RPBE single point, with a search for lower electronic states, in the DFT code (108 atoms): 339 s on 8 vCPUs (AMD EPYC)."]}